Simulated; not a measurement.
{"formula": "CaCuAsO4", "space_group": "Imma", "property": "phonon spectrum", "method": {"name": "harmonic phonons by finite displacements in r²SCAN", "program": "Our DFT code for the forces and phonopy 4.13 for the dynamical matrices, with our own scripts for the force constants, their interpolation and the sums", "known_error": "In our tests of r²SCAN, 11 of 136 crystals with a measured structure had an imaginary mode, and in 7 crystals whose lowest mode was at 20i to 73i cm⁻¹, VASP's lay within 9 cm⁻¹ of it. Those tests had phonopy's usual interpolation, and not this one, which hasn't been tested against measurement. It's least sure for the softest sound waves, which it can make too stiff or too soft, above all in layers, chains or molecules."}, "notes": ["The force constants are from frozen waves at 5 distinct wavevectors, on a superlattice that is at least 11 Å across.", "The LO–TO splitting is from Born charges and ε∞ found by perturbation theory in our DFT code with r²SCAN.", "The optical frequencies at Γ are without the shift of the longitudinal modes.", "The zone's boundary is listed only where a wave doubles the cell.", "A negative frequency is an imaginary one.", "Wavevectors q are in the reciprocal axes of the conventional cell.", "The remaining notes are on the crystal's structure and ground state.", "r²SCAN binds monovalent Cu in oxides too weakly against divalent Cu and the metal, by about 0.1 eV for each Cu atom in our test against measurement. So it makes Cu₂O unstable against CuO and Cu, though the real one is stable.", "r²SCAN puts Cu's and Ag's filled d levels too high, so such a compound's gap is typically 0.8 to 1.5 eV too narrow, and can close."], "caution": "Some of these results are doubtful; see the notes after them.", "values": {"has_imaginary_modes": true, "most_imaginary_frequency_cm-1": -67, "most_imaginary_at": "q = (1/2, 0, 1/2)", "highest_frequency_cm-1": 922, "optical_frequencies_at_gamma_cm-1": [30, 60, 88, 91, 96, 124, 128, 141, 142, 172, 185, 202, 202, 202, 206, 229, 244, 276, 293, 295, 303, 317, 340, 347, 372, 395, 446, 468, 487, 509, 528, 721, 731, 745, 752, 835, 837, 859, 862], "highest_longitudinal_frequency_at_gamma_cm-1": 922, "frequencies_at_zone_boundary_cm-1": {"q = (1/2, 0, 1/2)": [-67, 70, 86, 87, 91, 95, 99, 104, 118, 141, 160, 172, 180, 181, 187, 207, 229, 237, 240, 245, 248, 272, 303, 314, 337, 349, 369, 371, 385, 439, 470, 471, 528, 539, 730, 749, 752, 765, 834, 849, 858, 864], "q = (0, 0, 1)": [-63, 56, 63, 80, 81, 93, 96, 109, 112, 128, 138, 152, 178, 179, 192, 200, 238, 257, 257, 265, 266, 276, 280, 330, 330, 340, 352, 374, 386, 446, 467, 483, 511, 535, 721, 734, 760, 784, 844, 847, 857, 880], "q = (0, 1/2, 1/2)": [-37, 35, 77, 77, 89, 92, 96, 111, 112, 125, 138, 139, 151, 166, 217, 223, 224, 225, 238, 244, 260, 270, 284, 330, 346, 353, 354, 358, 438, 439, 444, 483, 520, 533, 720, 733, 754, 770, 835, 838, 852, 912], "q = (1/2, 1/2, 0)": [46, 46, 90, 90, 100, 100, 100, 100, 134, 134, 147, 147, 181, 181, 209, 209, 227, 227, 240, 240, 273, 273, 306, 306, 331, 331, 361, 361, 417, 417, 477, 477, 536, 536, 738, 738, 756, 756, 837, 837, 869, 869]}, "dispersion_cm-1": {"(ζ, 0, 0)": {"ζ = 0": [0, 0, 0, 30, 60, 88, 91, 122, 124, 133, 141, 142, 172, 185, 202, 202, 206, 229, 244, 275, 276, 293, 295, 303, 317, 339, 347, 372, 395, 446, 468, 487, 528, 545, 721, 745, 752, 778, 835, 837, 859, 862], "ζ = 1/2*": [-19, 61, 82, 85, 93, 98, 109, 122, 123, 129, 149, 158, 168, 184, 189, 197, 228, 236, 249, 257, 258, 280, 299, 323, 328, 337, 355, 373, 391, 433, 474, 478, 528, 546, 728, 741, 754, 773, 838, 839, 855, 868], "ζ = 1": [-63, 56, 63, 80, 81, 93, 96, 109, 112, 128, 138, 152, 178, 179, 192, 200, 238, 257, 257, 265, 266, 276, 280, 330, 330, 340, 352, 374, 386, 446, 467, 483, 511, 535, 721, 734, 760, 784, 844, 847, 857, 880]}, "(0, ζ, 0)": {"ζ = 0": [0, 0, 0, 30, 68, 88, 91, 96, 124, 128, 141, 162, 172, 185, 202, 202, 206, 212, 229, 244, 293, 295, 303, 303, 317, 339, 347, 372, 439, 446, 468, 487, 509, 528, 721, 731, 745, 752, 835, 837, 859, 922], "ζ = 1/2*": [43, 48, 55, 57, 65, 88, 92, 110, 112, 124, 145, 156, 160, 183, 196, 201, 206, 244, 247, 258, 276, 289, 294, 318, 324, 337, 340, 366, 432, 443, 467, 486, 510, 532, 720, 732, 756, 762, 837, 842, 851, 910], "ζ = 1": [-63, 56, 63, 80, 81, 93, 96, 109, 112, 128, 138, 152, 178, 179, 192, 200, 238, 257, 257, 265, 266, 276, 280, 330, 330, 340, 352, 374, 386, 446, 467, 483, 511, 535, 721, 734, 760, 784, 844, 847, 857, 880]}, "(0, 0, ζ)": {"ζ = 0": [0, 0, 0, 30, 60, 88, 91, 96, 124, 128, 141, 142, 172, 185, 202, 202, 202, 222, 236, 244, 276, 293, 303, 317, 318, 339, 372, 386, 395, 446, 468, 487, 509, 532, 721, 731, 745, 797, 837, 859, 862, 883], "ζ = 1/2*": [-41, 43, 53, 67, 79, 97, 101, 105, 112, 135, 146, 155, 162, 166, 180, 208, 221, 236, 244, 253, 266, 280, 283, 332, 351, 355, 359, 379, 384, 443, 450, 482, 521, 533, 720, 732, 750, 790, 837, 852, 871, 875], "ζ = 1": [-63, 56, 63, 80, 81, 93, 96, 109, 112, 128, 138, 152, 178, 179, 192, 200, 238, 257, 257, 265, 266, 276, 280, 330, 330, 340, 352, 374, 386, 446, 467, 483, 511, 535, 721, 734, 760, 784, 844, 847, 857, 880]}}, "density_of_states": {"bin_width_cm-1": 50, "percent_of_modes": [2, 11, 12, 9, 11, 8, 7, 6, 4, 5, 5, 0, 0, 0, 5, 4, 5, 4, 0], "percent_imaginary": 1.4}, "mean_frequency_cm-1": null, "zero_point_energy_meV_per_atom": null, "vibrational_entropy_J_per_K_mol_atoms": null, "isochoric_heat_capacity_J_per_K_mol_atoms": null}, "structure": {"cell": {"a": 5.829, "b": 7.667, "c": 8.002}, "sites": [["Ca", "4a", 0, 0, 0], ["Cu", "4c", 0.25, 0.25, 0.25], ["As", "4e", 0, 0.25, 0.6052], ["O", "8h", 0, 0.0644, 0.713], ["O", "8i", 0.2453, 0.25, 0.4807]], "relaxed_in": "r²SCAN", "starting_structure": "a calculated one from the Alexandria database"}, "ground_state": {"method": "r²SCAN", "program": "our DFT code", "energy_above_hull_meV_per_atom": 87, "magnetic_order": "none"}, "notes_on_the_results": {"notes": ["For the interpolation, each force constant, apart from the dipoles' part, which is summed by Ewald's method, is shared among its pair's periodic images, with weights that fall as the seventh power of their distance, and the shares are then adjusted to meet Born and Huang's conditions of rotational invariance and zero stress. That leaves the modes at the superlattice's own wavevectors as they were calculated.", "There are imaginary modes at 3 of the 5 wavevectors that were calculated. The lowest calculated mode is 67i cm⁻¹ at q = (1/2, 0, 1/2). It has 38% of its kinetic energy on Cu, 34% on Ca and 18% on O. Cu moves furthest. So the crystal would distort at 0 K, unless zero-point motion prevents it. Heat can make such a structure stable, which harmonic phonons can't show.", "The sums over the modes don't count as values, since they need every mode to be real. With every imaginary mode, which is 1.4% of all, taken as a real one of the same size, the sums over the zone give a mean frequency of 350 cm⁻¹, a zero-point energy of 65.1 meV per atom, and at 298 K an entropy of 23.1 and a heat capacity of 19.1 J/(K·mol of atoms). The lowest gap in the spectrum runs from 487 to 509 cm⁻¹.", "The dispersion's lines are in the reciprocal axes of the conventional cell, and run from Γ up to the wave that doubles the primitive cell. A point with * is interpolated, which is least sure for the lowest branches, and can make a real mode imaginary, or an imaginary one real. At ζ = 0 the longitudinal modes have their shift for that direction."]}, "run_times": {"this_property": ["Our DFT code, r²SCAN single point, 19 runs (14 atoms, 128 k-points): 34 to 58 s each on 4 vCPUs (Intel Xeon), summing to 12 min.", "Our DFT code, r²SCAN single point, 46 runs (28 atoms, 64 k-points): 11 to 44 s each on 16 vCPUs, summing to 15 min.", "Our DFT code, r²SCAN DFPT permittivity and Born charges with their ground state (14 atoms, 96 k-points, further k-points of its own for the field's response): 29 s on 16 vCPUs (AMD EPYC).", "phonopy, phonon spectrum and thermal properties from given force constants (14 atoms): 11 s on 4 vCPUs (Intel Xeon).", "phonopy, phonon spectrum and thermal properties from given force constants (14 atoms): 36 s on 1 vCPU (Intel Xeon).", "phonopy, phonon density of states from given force constants (14 atoms): 13 s on 1 vCPU (Intel Xeon).", "phonopy, phonon dispersion from given force constants (14 atoms): 1 s on 1 vCPU (Intel Xeon).", "Together these used 5.1 vCPU-hours."]}}